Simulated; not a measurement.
{"formula": "CsRb2SiF7", "space_group": "P4/mbm", "property": "electronic permittivity and Born charges", "method": {"name": "HSE06 perturbation theory, with the ions held, on the structure from r²SCAN", "program": "dft", "known_error": "In our tests of HSE06 on 19 crystals without moments, the electronic permittivity was typically 2% from the measured one, and at worst 35% too low."}, "notes": ["The indices and the reflectance, at normal incidence, hold well below the gap and above the vibrations, and the polarisability is by Clausius and Mossotti's relation. A single permittivity is a mean over directions, and the single index and the reflectance follow from the mean electronic permittivity. The principal indices are listed lowest first, and the birefringence is their spread.", "Tensors have x along a and y in the plane of a and b, and a Born tensor is that of the atom at its site's listed position, with a row for each direction of the field. An element's sites are numbered in the structure's order.", "The structure's stability wasn't tested in HSE06.", "The remaining notes are on the crystal's structure and ground state.", "The gap of a halide in r²SCAN is typically 25 to 35% too narrow, by our tests."], "structure": {"cell": {"a": 8.031, "c": 5.859}, "sites": [["Cs", "2a", 0, 0, 0], ["Rb", "4h", 0.1935, 0.6935, 0.5], ["Si", "2d", 0, 0.5, 0], ["F", "2b", 0, 0, 0.5], ["F", "4g", 0.1488, 0.6488, 0], ["F", "8k", 0.3948, 0.8948, 0.2068]], "relaxed_in": "r²SCAN", "starting_structure": "a measured one from the Crystallography Open Database"}, "values": {"electronic_permittivity": 2.04, "refractive_index": 1.43, "principal_refractive_indices": [1.424, 1.424, 1.434], "birefringence": 0.01, "reflectance_below_the_gap": 0.031, "electronic_polarisability_Å3_per_formula_unit": 11.6, "electronic_permittivity_tensor": [[2.03, 0, 0], [0, 2.03, 0], [0, 0, 2.06]], "born_charges_e": [{"site": "Cs", "mean": 1.33, "tensor": [[1.29, 0, 0], [0, 1.29, 0], [0, 0, 1.39]]}, {"site": "Rb", "mean": 1.25, "tensor": [[1.23, -0.01, 0], [-0.01, 1.23, 0], [0, 0, 1.3]]}, {"site": "Si", "mean": 3.47, "tensor": [[3.46, 0.03, 0], [0.03, 3.46, 0], [0, 0, 3.49]]}, {"site": "F1", "mean": -1.23, "tensor": [[-1.13, 0.01, 0], [-0.01, -1.13, 0], [0, 0, -1.43]]}, {"site": "F2", "mean": -1.01, "tensor": [[-1.1, -0.19, 0], [-0.19, -1.1, 0], [0, 0, -0.84]]}, {"site": "F3", "mean": -1.01, "tensor": [[-0.97, -0.12, 0.21], [-0.12, -0.97, 0.21], [0.21, 0.21, -1.09]]}]}, "ground_state": {"method": "r²SCAN", "program": "dft", "energy_above_hull_meV_per_atom": 0, "magnetic_order": "none"}, "run_times": {"this_property": ["HSE06 single point (22 atoms, 8 k-points): 9 s on 16 vCPUs (AMD EPYC).", "HSE06 DFPT permittivity and Born charges with their ground state (22 atoms, 8 k-points, further k-points of its own for the field's response): 35 s on 16 vCPUs (AMD EPYC).", "Together these used 12 vCPU-minutes."]}}